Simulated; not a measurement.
{"formula": "PtSi64", "space_group": "P-43m", "property": "band gap", "method": {"name": "HSE06, without phonons or spin–orbit coupling, but for the values that name the coupling", "program": "dft", "known_error": "In our tests on nine compounds of Pd, Pt or Ir without moments, none an oxide, fluoride or chloride, HSE06 missed the measured gap by 0.3 eV on average, either way."}, "notes": ["Whether the gap is direct is left open, since the calculated cell is nearly 32 copies of a smaller one, whose bands it folds together.", "The change that spin–orbit coupling makes to the gap is from HSE06 made self-consistent with it."], "caution": "The crystal's structure or ground state is in some doubt; see the notes after the results.", "values": {"band_gap_eV": 0.72, "gap_type": null, "least_direct_gap_eV": null, "band_gap_with_spin_orbit_eV": 0.7}, "structure": {"cell": {"a": 10.911}, "sites": [["Pt", "1a", 0, 0, 0], ["Si", "4e", 0.1305, 0.1305, 0.1305], ["Si", "4e", 0.2537, 0.2537, 0.2537], ["Si", "4e", 0.625, 0.625, 0.625], ["Si", "4e", 0.7499, 0.7499, 0.7499], ["Si", "6f", 0.2517, 0, 0], ["Si", "6g", 0.2501, 0.5, 0.5], ["Si", "12h", 0.2498, 0.5, 0], ["Si", "12i", 0.1254, 0.1254, 0.625], ["Si", "12i", 0.3758, 0.3758, 0.1245]], "relaxed_in": "r²SCAN", "starting_structure": "a calculated one from the Open Quantum Materials Database"}, "ground_state": {"method": "r²SCAN", "program": "dft", "energy_above_hull_meV_per_atom": 43, "band_gap_eV": 0.32, "band_gap_with_spin_orbit_eV": 0.3, "magnetic_order": "none"}, "notes_on_the_results": {"notes": ["The coupling changes the ground state's gap, and its direct gaps on average, by so little that the bands are taken not to be inverted by it.", "The remaining notes are on the crystal's structure and ground state.", "The ground state's band edges weren't searched for again with spin–orbit coupling, so its gap with that may be too wide."]}, "run_times": {"this_property": ["HSE06 single point with band energies (65 atoms, 4 k-points, bands at 2 k-points): 36 s on 32 vCPUs (AMD EPYC).", "HSE06 single point (65 atoms, 2×2×2 k-mesh): 31 s on 32 vCPUs (AMD EPYC).", "HSE06+SOC single point (65 atoms, 2×2×2 k-mesh): 2.7 min on 32 vCPUs (AMD EPYC).", "Together these used 2.0 vCPU-hours."]}}